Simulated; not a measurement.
{"step": "SiCl2OCH(CH3)2* → CH3CH(CH3)O* + SiCl2*", "face": "Ti₅Si₃(0001)", "about": "Part of a network of reactions for the thermal atomic layer deposition of Ti5Si3 on itself. The slab was cut from the crystal at rev-vdW-DF2's lattice (a = 7.444, c = 5.105 Å), and is 7.7 Å thick, with its lowest 53% of atoms held and Si and Ti outermost. In rev-vdW-DF2 it had the lowest surface energy of 13 endings of 3 low-index faces that aren't polar, each in its smallest cell, at chemical potentials midway between those of the film's equilibria with its two neighbouring solids. It's a magnet in rev-vdW-DF2, with up to 0.3 μB on an atom, and the learned potentials that proposed its structures take no spin. In rev-vdW-DF2's tests of this slab with Cl, CO and an adatom, a finer k-mesh than the energies' moved an energy of adsorption by up to 0.005 eV (0.2%), and more held layers by 0.08 eV (3.8%), where the percentages are of those energies' mean size. The moments lie in the slab's held underside, and the calculated crystal has none. They vary by a few μB a cell with the method and the k-mesh, at little cost in energy. r²SCAN+rVV10 would make the clean slab a stronger magnet, and 10 meV an atom lower than without spin, but that state isn't used.", "method": "Plane-wave PAW DFT in our DFT code. rev-vdW-DF2 made the structures and vibrations, from starts that learned potentials proposed, and r²SCAN+rVV10, optB88-vdW and RPBE are single points on those structures. optB88-vdW is close kin to rev-vdW-DF2, so their agreement shows little, and RPBE has no dispersion, so it binds large fragments too weakly. A star marks what is adsorbed. Each fragment is alone in its cell on a clean face, where a film that grows is crowded and rough. Energies are electronic, with no zero-point energy unless they say so. The slab is Ti54Si36, with its lowest 48 atoms held, in a cell of 1.44 nm² by 25 Å, with a dipole correction. Its k-mesh is 2×2 shifted for structures and 3×3 shifted for energies, which are extrapolated from a Gaussian smearing of 0.2 eV. Each energy had a search for lower electronic states. rev-vdW-DF2's also tested for a magnet, and the other methods have spin only where it found one. Wavenumbers are with the slab held still, so by the reduced mass the stretch of a bond to one of its atoms is too low, by up to about half where that atom is much the lighter. Reactants and products are each at their lowest found, and apart, from runs that aren't among those timed here. Atoms count as bonded within 1.22 times the sum of their covalent radii plus 0.1 Å, and hollows of different stacking aren't told apart.", "search": "The learned potential PET-MAD began 18 scans and 40 guesses with the bonds half made, and refined the lowest, which it also tried at 24 other places. Another learned potential climbed from 32 copies of the lowest tops. DFT tried 4 of the lowest paths, and a lower one may exist. Moves between sites and conformers are taken to be faster than the step. One calculator jumped between all these structures, which is the likely cause of any warning on its trajectory's energy.", "known_errors": ["Against 15 barriers of small molecules on Ru, Rh, Ir and NiAl, derived from measurements (three are those of functionals that match molecular beams, one of them RPBE), the mean absolute error was 0.41 eV (46% of the mean size) in rev-vdW-DF2, 0.50 (55%) in r²SCAN+rVV10, 0.35 (39%) in optB88-vdW and 0.16 (18%) in RPBE. On average rev-vdW-DF2 put the 7 from the gas 0.56 eV (77%) too low, the 5 splittings on the surface 0.29 eV (31%) too low and the 3 recombinations 0.28 eV (22%) too high. In rev-vdW-DF2, 29 differences between them of over 0.2 eV (0.87 on average) were 58% off, and 86% had the right sign. So rev-vdW-DF2 missed our pass mark (0.2 eV and 25%, with differences under 50% off and 85% right in sign). RPBE met it. Trends between faces are barely tested. No measured case had a halogen, a precursor or a large ligand, or was on Mo or a silicide.", "A random 162 steps were searched again on PET-MAD alone, about three times as hard and from another seed. In rev-vdW-DF2 its top was over 0.1 eV lower (about 14% of a typical barrier) in 24, and that much higher in 11. Only 10 of the lower ones were converged saddles that lead to the products, and those were at most 0.5 eV lower.", "As a test of the program alone, VASP made r²SCAN+rVV10 single points on the same structures for 1099 steps of smaller fragments without spin. Its barriers differed from our DFT code's by a mean 0.004 eV (0.6% of their mean size), and by at most 0.03."], "outcome": "The top is a saddle that was converged on DFT's forces, with a negative curvature along its mode. DFT relaxations from its two sides gave the structures before and after it. Those could stop at 0.05 eV/Å, so either may be a shelf and no true minimum.", "top_above_the_reactants_eV": {"rev-vdW-DF2": 0.93, "r²SCAN+rVV10": 1.13, "optB88-vdW": 0.91, "RPBE": 0.78, "range": "0.35 eV, 37% of their mean size (0.22 eV without RPBE)"}, "reaction_energy_eV": {"rev-vdW-DF2": -1.2, "r²SCAN+rVV10": -1.14, "optB88-vdW": -1.15, "RPBE": -0.81, "range": "0.39 eV, 36% of their mean size (0.06 eV without RPBE)", "signs": "agree"}, "rates": {"about": "By transition-state theory, at kT/h over the highest in free energy of the top and the two sides, with no tunnelling, diffusion or count of equivalent paths. Where two fragments meet, a constant is per site, and is to be multiplied by both coverages. The adsorbate's atoms vibrate harmonically on a rigid slab, with imaginary modes and those under 50 cm⁻¹ raised to that, which understates the entropy of what is loosely bound.", "°C": [200, 300, 400], "forward": {"rev-vdW-DF2_zero_point_change_to_the_top_eV": -0.04, "rev-vdW-DF2_prefactor_over_the_top_at_300_°C_per_s": "1.0e+13", "log10_rate_constant_per_s": {"rev-vdW-DF2": [3.4, 5.2, 6.4], "r²SCAN+rVV10": [1.3, 3.4, 4.9], "optB88-vdW": [3.7, 5.4, 6.5], "RPBE": [5.1, 6.5, 7.5], "range": [3.8, 3.1, 2.6], "range_without_RPBE": [2.4, 2.0, 1.6]}}, "backward": {"rev-vdW-DF2_zero_point_change_to_the_top_eV": 0.0, "rev-vdW-DF2_prefactor_over_the_top_at_300_°C_per_s": "1.6e+13", "log10_rate_constant_per_s": {"rev-vdW-DF2": [-9.5, -5.5, -2.7], "r²SCAN+rVV10": [-11.0, -6.8, -3.8], "optB88-vdW": [-8.8, -4.9, -2.2], "RPBE": [-3.8, -0.8, 1.3], "range": [7.2, 6.0, 5.1], "range_without_RPBE": [2.2, 1.9, 1.6]}}}, "in_rev-vdW-DF2": {"apart": {"SiCl2OCH(CH3)2*": "O to 1 Ti; Si to 3 Ti; Cl to 1 Ti (×2)", "CH3CH(CH3)O*": "O to 3 Ti", "SiCl2*": "Cl to 1 Ti (×2); Si to 3 Ti"}, "along_the_path": {"before": {"eV_against_the_top_on_the_structures_mesh": -0.89, "parting_O11–Si12_Å": 1.68, "bonded": "O to 1 Ti; Si to 3 Ti; Cl to 1 Ti (×2)"}, "top": {"eV_against_the_top_on_the_structures_mesh": 0.0, "parting_O11–Si12_Å": 2.5, "bonded": "O to 1 Ti; Si to 3 Ti; Cl to 1 Ti"}, "after": {"eV_against_the_top_on_the_structures_mesh": -0.03, "parting_O11–Si12_Å": 2.99, "bonded": "O to 1 Ti; Si to 3 Ti; Cl to 1 Ti"}}, "at_the_top": {"bonds_to_the_slab_Å": {"O11–Ti(s)": [1.83], "Si12–Ti(s)": [2.42, 2.8, 2.84], "Cl14–Ti(s)": [2.53]}, "own_bonds_Å": {"C1–C5": 1.52, "C5–C7": 1.52, "C5–O11": 1.44, "Si12–Cl13": 2.1, "Si12–Cl14": 2.22}, "bader_charge_e": -1.1, "bader_charges_e": {"C1": 0.02, "C5": 0.48, "C7": 0.03, "O11": -1.09, "Si12": 0.86, "Cl13": -0.72, "Cl14": -0.71}, "work_function_eV": {"clean": 4.54, "with_it": 4.54}, "d_band_centre_of_the_bonded_atoms_when_clean_eV": 0.95, "moment_of_the_cell_μB": {"clean": 2.07, "with_it": 1.42}, "largest_move_of_a_slab_atom_Å": 0.35, "wavenumbers_cm-1": "121i 44 55 72 84 90 100 118 147 182 184 217 222 239 269 350 403 426 488 546 836 902 916 938 1088 1121 1150 1307 1312 1346 1363 1426 1434 1439 1455 2857 2945 2951 3010 3016 3029 3032", "structure_Å": "C1 0.00 0.00 3.66; H2 0.69 -0.37 2.89; H3 0.59 0.54 4.42; H4 -0.49 -0.86 4.15; C5 -1.03 0.93 3.05; H6 -0.51 1.79 2.58; C7 -2.06 1.47 4.03; H8 -2.79 2.11 3.51; H9 -2.59 0.65 4.53; H10 -1.55 2.08 4.79; O11 -1.69 0.26 1.95; Si12 -3.55 -1.40 1.83; Cl13 -3.05 -2.10 3.74; Cl14 -5.07 0.10 2.46; Ti(s) -1.84 0.04 0.15; Ti(s) -3.43 -2.62 -0.26; Ti(s) -5.06 0.08 -0.07"}}, "doubts": ["Some of these results are doubtful; see the notes after them."], "notes_on_the_results": {"doubts": ["SiCl2OCH(CH3)2* has no spin in r²SCAN+rVV10, which would make the slab a stronger magnet. Its energy includes rev-vdW-DF2's change with spin less the clean slab's, of -0.01 eV.", "SiCl2OCH(CH3)2* had the program's warning on its electronic state: unconfirmed state.", "CH3CH(CH3)O* has no spin in r²SCAN+rVV10, which would make the slab a stronger magnet. Its energy includes rev-vdW-DF2's change with spin less the clean slab's, of -0.03 eV.", "CH3CH(CH3)O* had the program's warning on its electronic state: unconfirmed state.", "SiCl2* has no spin in r²SCAN+rVV10, which would make the slab a stronger magnet. Its energy includes rev-vdW-DF2's change with spin less the clean slab's, of -0.01 eV.", "SiCl2* had the program's warning on its electronic state: unconfirmed state.", "The top has no spin in r²SCAN+rVV10, which would make the slab a stronger magnet. Its energy includes rev-vdW-DF2's change with spin less the clean slab's, of -0.01 eV.", "The top had the program's warning on its electronic state: unconfirmed state."]}, "run_times": ["a search for a fragment's poses with the learned potential PET-MAD (104 atoms): 1,379 s on 16 vCPUs (Intel Xeon).", "a search for a step's saddles with the learned potential PET-MAD (104 atoms): 1,186 s on 16 vCPUs (AMD EPYC).", "rev-vdW-DF2 search for a saddle and its ends in our DFT code, with the learned potential PET-MAD choosing the steps, 2 runs (104 atoms): 3,369 to 7,014 s each on 16 vCPUs (Intel Xeon).", "rev-vdW-DF2 relaxation of a slab in our DFT code (90 atoms): 360 s on 16 vCPUs (AMD EPYC).", "rev-vdW-DF2 single point on a slab in our DFT code, with a search for lower electronic states, 4 runs (90 to 104 atoms): 38 to 9,352 s each on 16 vCPUs (AMD EPYC, Intel Xeon).", "r²SCAN+rVV10 single point on a slab in our DFT code, with a search for lower electronic states, 2 runs (90 to 104 atoms): 334 to 450 s each on 16 vCPUs (Intel Xeon).", "optB88-vdW single point on a slab in our DFT code, with a search for lower electronic states (90 atoms): 889 s on 16 vCPUs (AMD EPYC).", "RPBE single point on a slab in our DFT code, with a search for lower electronic states (90 atoms): 1,175 s on 16 vCPUs (AMD EPYC).", "searches for saddles and their ends with a learned potential, and not DFT (104 atoms): 26 s on one shared H100.", "rev-vdW-DF2 single point on a slab in our DFT code, with a search for lower electronic states (104 atoms): 2,639 s on 32 vCPUs (Intel Xeon).", "optB88-vdW single point on a slab in our DFT code, with a search for lower electronic states (104 atoms): 797 s on 32 vCPUs (AMD EPYC).", "RPBE single point on a slab in our DFT code, with a search for lower electronic states (104 atoms): 841 s on 32 vCPUs (AMD EPYC).", "rev-vdW-DF2 force constants of an adsorbate by finite differences in our DFT code, 3 runs (104 atoms): 1,307 to 3,278 s each on 16 vCPUs (AMD EPYC, Intel Xeon)."]}